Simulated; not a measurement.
{"formula": "TaNbCo4", "space_group": "F-43m", "property": "Bader charges", "method": {"name": "r²SCAN, with Bader's analysis of the density", "program": "our DFT code", "known_error": "In our tests on over 100 crystals, our DFT code's and VASP's mean charges of an element differed by 0.01 e in the median, and by about 0.3 e at most, in perchlorates, where our DFT code's match a calculation with all the electrons."}, "notes": ["A Bader charge is not an oxidation state: in a salt it's usually smaller, and in an alloy it also counts how the atoms share the space.", "Our own script averages the atoms' charges, and gives any maximum of the density on a bond between two like atoms of a non-metal or metalloid to those atoms.", "Electrons between the atoms, as in an electride, count as an atom's unless the density has a maximum there.", "The values leave out spin–orbit coupling.", "The remaining notes are on the crystal's structure and ground state.", "r²SCAN puts the magnetic metals Cr, Fe and Co too low in energy beside many of their compounds, so one that has been made can seem unstable, most of all where that element is among its competing phases.", "r²SCAN can give a metal moments that are too large, or that the real one lacks, and can choose the wrong order."], "structure": {"cell": {"a": 6.766}, "sites": [["Ta", "4a", 0, 0, 0], ["Nb", "4c", 0.25, 0.25, 0.25], ["Co", "16e", 0.625, 0.625, 0.625]], "relaxed_in": "r²SCAN", "starting_structure": "a calculated one from the Alexandria database"}, "values": {"mean_charges_e": {"Ta": 0.91, "Nb": 0.89, "Co": -0.45}, "mean_basin_volumes_Å3": {"Ta": 14.8, "Nb": 14.2, "Co": 12.1}}, "ground_state": {"method": "r²SCAN", "program": "our DFT code", "energy_above_hull_meV_per_atom": 24, "magnetic_order": "ferromagnetic"}, "run_times": {"this_property": ["Our DFT code, r²SCAN single point with Bader charges (6 atoms, 11×11×11 k-mesh, spin-polarised): 55 s on 4 vCPUs (AMD EPYC)."]}}